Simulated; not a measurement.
{"formula": "YVO4", "space_group": "I4_1/amd", "property": "an insulator's gap by GW with its levels iterated, and r²SCAN's screening held", "method": {"name": "evGW₀, starting from the crystal as relaxed in r²SCAN", "program": "VASP 6.6.1; our DFT code", "as_run": ["evGW₀, by VASP on top of our DFT code's G₀W₀, on the structure that r²SCAN relaxed in our DFT code, without spin–orbit coupling or phonons. The levels in G are iterated, while the orbitals and the screening stay r²SCAN's."], "by_quantity": ["band gap, least direct gap: evGW₀"], "in_general": "The quasiparticle levels are put back into the Green's function until they reproduce themselves, while the orbitals and the screening stay r²SCAN's. That suits s and p semiconductors, and fails where r²SCAN's bands are poor. Spin–orbit coupling and phonons are left out. On nine simple solids it missed measured gaps, with phonons' effect removed, by 0.1 eV on average and 0.4 at worst. Those tests extrapolated the basis, where this calculation takes our DFT code's correction for it, and their errors needn't hold where compact d or f levels form a band edge. Our DFT code calculates the first step and VASP the further cycles. Our own scripts extrapolate the first step in k-points, apply our DFT code's correction for the incomplete basis, add the cycles' change, and interpolate onto denser bands."}, "notes": ["evGW₀, by VASP on top of our DFT code's G₀W₀, on the structure that r²SCAN relaxed in our DFT code, without spin–orbit coupling or phonons. The levels in G are iterated, while the orbitals and the screening stay r²SCAN's."], "caution": "Some of these results are doubtful; see the notes after them.", "values": {"band_gap_by_evGW₀_in_eV": 5.46, "least_direct_gap_by_evGW₀_in_eV": 5.46}, "structure": {"origin_choice": 2, "cell": {"a": 7.129, "c": 6.284}, "sites": [["Y", "4a", 0, 0.75, 0.125], ["V", "4b", 0, 0.25, 0.375], ["O", "16h", 0, 0.066, 0.2014]], "relaxed_in": "r²SCAN", "starting_structure": "a measured one from the Crystallography Open Database"}, "notes_on_the_results": {"notes": ["Band gap by evGW₀: 5.46 eV, direct, at Γ. Other k-points, in another valley or along a flat band, lie so near an edge in energy that whether the gap is direct is too close to tell.", "Between the two edge states r²SCAN gives a gap of 3.34 eV, one step of GW from it gives 4.97 and evGW₀ gives 5.46.", "One step keeps only the share Z of the correction, 0.75 at the top and 0.76 at the bottom.", "Convergence: the first step is our DFT code's, extrapolated in its k-mesh, and with that program's own correction for its incomplete basis, which VASP's cycles lack. What the cycles add to it is VASP's, on 32 k-points with the screening cut off at 100 eV. The numerical error is about ±0.27 eV, its largest part from the first step. That error's share from the basis isn't measured for this crystal, but is taken as 40% of G₀W₀'s correction for it, and at least 0.25 eV, with more for the cycles.", "The compact d levels of V converge very slowly with the basis in GW, so where they form a band edge, the gap rests on our DFT code's correction for that basis, and may be off by a few tenths of an eV. But its accuracy isn't established for V, where the error may be larger."], "on_the_method": {"caveats": ["The compact d levels of V converge very slowly with the basis in GW, so where they form a band edge, the gap rests on our DFT code's correction for that basis, and may be off by a few tenths of an eV. But its accuracy isn't established for V, where the error may be larger.", "The numerical error is about ±0.27 eV, its largest part from the first step. That error's share from the basis isn't measured for this crystal, but is taken as 40% of G₀W₀'s correction for it, and at least 0.25 eV, with more for the cycles."], "uncertainty_of_the_calculation": {"band gap": "0.27 eV"}}}, "run_times": {"this_calculation": ["Our DFT code, G₀W₀@r²SCAN quasiparticle energies with their ground state (12 atoms, 32 k-points, 411 bands, 100 eV screening cutoff): 3.0 min on 4 vCPUs (AMD EPYC).", "Our DFT code, G₀W₀@r²SCAN quasiparticle energies with their ground state (12 atoms, 4×4×4 k-mesh, 411 bands, 100 eV screening cutoff): 2.9 min on 16 vCPUs (AMD EPYC).", "Our DFT code, G₀W₀@r²SCAN quasiparticle energies without the basis correction, with their ground state (12 atoms, 4×4×4 k-mesh, 411 bands, 100 eV screening cutoff): 67 s on 4 vCPUs (Intel Xeon).", "Our DFT code, G₀W₀@r²SCAN quasiparticle energies with the basis correction, with their ground state (12 atoms, 4×4×4 k-mesh, 300 bands, 100 eV screening cutoff): 64 s on 4 vCPUs (Intel Xeon).", "Our DFT code, r²SCAN single point with band energies (12 atoms, 4×4×4 k-mesh, bands at 10 k-points): 4 s on 4 vCPUs (AMD EPYC)."]}}